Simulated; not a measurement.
{"formula": "SrFeRhO6", "space_group": "P312", "property": "band gap", "method": {"name": "HSE06, without phonons or spin–orbit coupling", "program": "dft", "known_error": "In our tests on 44 magnetic insulators of 3d metals, HSE06 missed the measured gap, mostly an edge of absorption, by 0.7 eV on average, and was usually too wide."}, "notes": ["Whether the gap is direct is judged in the zone of the magnetic cell, which is twice as large as the crystal's primitive cell and folds its bands.", "An atomic sphere holds only a third to three quarters of a 4d or 5d ion's spin.", "The remaining notes are on the crystal's structure and ground state.", "r²SCAN+U can choose the wrong magnetic order, or give one to a crystal that really has none."], "caution": "Some of these results are doubtful; see the notes after them.", "values": {"band_gap_eV": 1.55, "gap_type": "direct", "least_direct_gap_eV": 1.55, "sizes_of_the_largest_moments_within_atomic_spheres_μB": {"Fe": 2.69, "Rh": 0.96, "O": 0.11}}, "structure": {"cell": {"a": 5.058, "c": 5.317}, "sites": [["Sr", "1a", 0, 0, 0], ["Fe", "1d", "1/3", "2/3", 0.5], ["Rh", "1f", "2/3", "1/3", 0.5], ["O", "6l", 0.0121, 0.3897, 0.6983]], "relaxed_in": "r²SCAN+U (U = 2.5 eV on Fe)", "starting_structure": "a calculated one from the Alexandria database"}, "ground_state": {"method": "r²SCAN+U", "program": "dft", "energy_above_hull_meV_per_atom": 98, "band_gap_eV": 0.41, "magnetic_order": "antiferromagnetic"}, "notes_on_the_results": {"notes": ["HSE06 can hold up moments and open a false gap in a compound of a 4d or 5d metal that is really a metal, as many ruthenates and molybdates are.", "The remaining notes are on the crystal's structure and ground state.", "The crystal's relaxation began in space group C2 with 9 atoms in the primitive cell, and ended within 0.03 Å of the higher symmetry of space group P312.", "Against the structure on which the magnetic orders were first compared, the lowest one's relaxation strains the crystal by up to 1.6% and shifts atoms by up to 0.07 Å.", "The ground state leaves out spin–orbit coupling, which is strong on Rh, and can change or remove the moments, and with them the order and any gap."]}, "run_times": {"this_property": ["HSE06 single point with band energies (18 atoms, 30 k-points, bands at 6 k-points, spin-polarised): 75 s on 16 vCPUs (AMD EPYC)."]}}